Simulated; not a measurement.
{"formula": "Sr3Ni4As4", "space_group": "Immm", "property": "plasma frequency and Fermi velocity", "method": {"name": "r²SCAN", "program": "The DFT code and BoltzTraP2 26.3.1", "known_error": "In our tests on 28 metals, its plasma frequencies missed the measured ones by 13% in the median and were mostly too high, most of all in the magnets Fe and FeSn, at 1.7 and 2.6 times the measured."}, "notes": ["BoltzTraP2 interpolated the bands from 1208 irreducible k-points. The sums over the Fermi surface are at 300 K, without spin–orbit coupling. The plasma frequency is Drude's, unscreened. All electrons are taken to have one mean free path λ, which isn't calculated. Correlations that make electrons heavier are left out."], "values": {"plasma_frequency_eV": 3.05, "rms_fermi_velocity_1e5_m_per_s": 3.3, "resistivity_times_mean_free_path_1e-16_ohm_m2": 18.6, "lowest_plasma_frequency_eV": 2.35, "highest_plasma_frequency_eV": 3.69, "resistivity_times_mean_free_path_along_best_axis_1e-16_ohm_m2": 13.9, "resistivity_times_mean_free_path_along_worst_axis_1e-16_ohm_m2": 28.7}, "structure": {"cell": {"a": 4.128, "b": 4.304, "c": 24.008}, "sites": [["Sr", "2a", 0, 0, 0], ["Sr", "4j", 0.5, 0, 0.1506], ["Ni", "4i", 0, 0, 0.2491], ["Ni", "4j", 0.5, 0, 0.3997], ["As", "4i", 0, 0, 0.4428], ["As", "4j", 0.5, 0, 0.3008]], "relaxed_in": "r²SCAN", "starting_structure": "a calculated one from the Alexandria database"}, "ground_state": {"method": "r²SCAN", "program": "dft", "energy_above_hull_meV_per_atom": 42, "magnetic_order": "none"}, "notes_on_the_results": {"notes": ["The plasma frequency is 3.69 eV along a, 2.96 along b and 2.35 along c, with a root mean square of 3.05. On their own k-mesh, these sums have 0.64 states per eV and atom at the Fermi level.", "The resistivity times λ is 13.9 × 10⁻¹⁶ Ω m² along a, 18.3 along b and 28.7 along c, with a harmonic mean of 18.6."]}, "run_times": {"this_property": ["r²SCAN single point with band energies, 7 runs (11 atoms, 200 k-points): from 12 s (bands at 82 k-points) to 41 s (bands at 1,208 k-points) on 16 vCPUs (AMD EPYC), summing to 3.0 min.", "BoltzTraP2, band interpolation and Boltzmann transport, 4 runs (11 atoms, 7 bands): from 3 s (82 irreducible k-points) to 10 s (1,208 irreducible k-points) on 4 vCPUs (AMD EPYC), summing to 19 s.", "Together these used 49 vCPU-minutes."]}}